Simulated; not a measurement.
{"formula": "BaAg2Te2", "space_group": "Pnma", "property": "surface energy and band edges", "of": {"face": "(2 1 0)", "termination": "Te, with Te at 0.31 Å and Ba at 0.43 Å beneath it as cut"}, "method": {"name": "r²SCAN+rVV10 on a slab, with HSE06 for the band edges that are marked so", "program": "our DFT code", "known_error": "In our tests on ten faces, ionisation energies were on average 0.4 eV off in HSE06 and 0.8 in r²SCAN, and up to 1.1 and 1.7 too low (MgO), and seven faces' affinities 0.3 and 0.4 eV off on average, and up to 0.9 and 1.2; the surface energy is untested."}, "notes": ["The slab is bare and stoichiometric. A learned potential (PET-OMat) chose its cut and starting positions, from which r²SCAN+rVV10 relaxed it, with its middle held. A reconstruction may have been missed.", "The remaining notes are on the crystal's structure and ground state.", "r²SCAN+rVV10 puts Cu's and Ag's filled d levels too high, so such a compound's gap is typically 0.6 to 1.1 eV too narrow, and can close.", "With spin–orbit coupling a gap in r²SCAN+rVV10 is usually too narrow, so it needn't be nearer the real one than the gap without."], "caution": "The crystal's structure or ground state is in some doubt; see the notes after the results.", "values": {"surface_energy_J_per_m2": 0.57, "ionisation_energy_eV": 4.6, "electron_affinity_eV": 3.5, "ionisation_energy_hse06_eV": 4.81, "electron_affinity_hse06_eV": 3.34, "gap_at_face_eV": 1.1, "tensile_surface_stress_averaged_over_directions_N_per_m": 0.1, "outer_atoms_move_out_from_slab_middle_A": {"Te": 0.29}}, "structure": {"cell": {"a": 10.908, "b": 4.602, "c": 11.824}, "sites": [["Ag", "4c", 0.0566, 0.25, 0.0816], ["Ag", "4c", 0.0574, 0.25, 0.5475], ["Ba", "4c", 0.2543, 0.25, 0.8066], ["Te", "4c", 0.3149, 0.25, 0.5196], ["Te", "4c", 0.4794, 0.25, 0.1886]], "relaxed_in": "r²SCAN+rVV10", "starting_structure": "a calculated one from the Materials Project", "slab": {"atoms": 100, "thickness_A": 17.6, "surface_cell": {"a": 11.82, "b": 14.27, "gamma": 90.0}}}, "ground_state": {"method": "r²SCAN+rVV10", "program": "our DFT code", "energy_above_hull_meV_per_atom": 0, "magnetic_order": "none"}, "notes_on_the_results": {"notes": ["The cut breaks 7.1 Ag–Te (2.79 to 2.90 Å) and 7.1 Ba–Te (3.49 to 3.71 Å) bonds per nm², besides 2.4 Ag–Ag (2.85 to 3.25 Å) contacts, for the two new faces together.", "The values leave out spin–orbit coupling, which takes the crystal's gap from 1.10 to 0.98 eV, and can move both band edges.", "Another cut of this face gives 0.55 J/m².", "The remaining notes are on the crystal's structure and ground state.", "An estimate puts this formula's other structure higher. It rests on a stored DFT result in VASP's r²SCAN+rVV10, shifted by a fit to the scale of our DFT code's r²SCAN+rVV10. Only the shift depends on a structure that a learned potential relaxed.", "The ground state's band edges weren't searched for again with spin–orbit coupling, so its gap with that may be too wide."]}, "run_times": {"this_property": ["The learned potential PET-OMat, first guess at the structure, which DFT may not use (20 atoms): 9 s on 4 vCPUs (Intel Xeon).", "The learned potential PET-OMat, screening and relaxations of candidate slabs, 3 runs (at most 128 atoms): from 51 s (1 face) to 12 min (14 faces) on 16 vCPUs (AMD EPYC), summing to 14 min.", "Our DFT code, r²SCAN+rVV10 relaxation in a fixed cell, 10 runs (cell with vacuum): from 21 s (20 atoms, 8 k-points, 5 steps) to 2.8 min (100 atoms, 4 k-points, 7 steps) on 16 vCPUs, summing to 9.8 min.", "Our DFT code, r²SCAN+rVV10 single point (60 atoms, 4 k-points, cell with vacuum): 7 s on one H100 GPU.", "Our DFT code, r²SCAN+rVV10 single point, 8 runs (20 atoms): from 15 s (6 k-points, cell with vacuum) to 55 s (28 k-points) on 4 vCPUs, summing to 4.0 min.", "Our DFT code, r²SCAN+rVV10 single point, 10 runs: from 7 s (20 atoms, 63 k-points) to 75 s (100 atoms, 4 k-points, cell with vacuum) on 16 vCPUs, summing to 5.7 min.", "Our DFT code, r²SCAN+rVV10 single point with band energies, 5 runs (cell with vacuum): from 44 s (40 atoms, 21 k-points, bands at 18 k-points) to 5.3 min (100 atoms, 4 k-points, bands at 12 k-points) on 16 vCPUs, summing to 12 min.", "Our DFT code, r²SCAN+rVV10 single point with band energies, 2 runs (20 atoms, bands at 1 k-point): 17 s (12 k-points) and 23 s (32 k-points) on 4 vCPUs (AMD EPYC).", "Our DFT code, HSE06 single point (20 atoms, 32 k-points): 24 s on 32 vCPUs (AMD EPYC).", "Our DFT code, HSE06 single point, 5 runs (cell with vacuum): from 48 s (20 atoms, 6 k-points) to 3.3 min (60 atoms, 2 k-points) on 16 vCPUs, summing to 9.0 min.", "Together these used 14 vCPU-hours and 7 s of an H100.", "These runs were for 5 cuts of its faces together."]}}